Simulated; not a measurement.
{"formula": "K2Ni2Mo3O12", "space_group": "P2_1/c", "property": "refractive index and optical absorption", "method": {"name": "r²SCAN+U by independent particles, moved to HSE06's gap, without excitons, local fields, phonons or spin–orbit coupling", "program": "dft", "known_error": "We have no test on magnets, and in our tests on 54 other crystals with direct gaps over 1.2 eV, it missed the refractive index measured below the gap by 3% on average."}, "notes": ["In a magnet one shift for all transitions is crude, and those within an ion's own shell, which colour many such crystals, are missing.", "The onsets share the error of HSE06's gap. In our tests on 44 magnetic insulators of 3d metals, HSE06 missed the measured gap, mostly an edge of absorption, by 0.7 eV on average, and was usually too wide.", "The remaining notes are on the crystal's structure and ground state.", "In our tests on oxides of divalent Mn or Ni, the gap in r²SCAN with a U was mostly too narrow, by up to 1.8 eV.", "r²SCAN+U can choose the wrong magnetic order, or give one to a crystal that really has none."], "caution": "The crystal's structure or ground state is in some doubt; see the notes after the results.", "values": {"refractive_index_at_long_wavelengths": 1.92, "electronic_permittivity": 3.69, "refractive_index_at_589_nm": 1.97, "refractive_index_at_589_nm_by_polarisation": {"at 31° from a": 1.96, "along b": 1.96, "at 49° from c": 1.99}, "birefringence_at_long_wavelengths": 0.027, "birefringence_at_589_nm": 0.03, "abbe_number": 26, "onset_of_direct_absorption_at_1_per_μm_eV": 4.48, "onset_above_band_gap_eV": 0.14, "onset_of_direct_absorption_at_10_per_μm_eV": 4.81, "direct_absorption_at_589_nm_per_μm": 0, "efficiency_of_an_ideal_solar_cell_0.5_μm_thick_by_direct_absorption_percent": 0.0}, "structure": {"cell": {"a": 6.965, "b": 8.956, "c": 19.73, "beta": 107.75}, "sites": [["K", "4e", 0.0062, 0.0154, 0.2739], ["K", "4e", 0.3083, 0.5456, 0.0936], ["Ni", "4e", 0.2221, 0.1525, 0.1353], ["Ni", "4e", 0.4202, 0.5742, 0.5579], ["Mo", "4e", 0.0869, 0.1624, 0.9595], ["Mo", "4e", 0.3053, 0.732, 0.4005], ["Mo", "4e", 0.4531, 0.6568, 0.7296], ["O", "4e", 0.0467, 0.2038, 0.3946], ["O", "4e", 0.0593, 0.6661, 0.3541], ["O", "4e", 0.1233, 0.2352, 0.5392], ["O", "4e", 0.1351, 0.5416, 0.5655], ["O", "4e", 0.288, 0.7074, 0.2405], ["O", "4e", 0.3101, 0.0568, 0.9621], ["O", "4e", 0.3192, 0.1606, 0.6961], ["O", "4e", 0.328, 0.0186, 0.2214], ["O", "4e", 0.3319, 0.5899, 0.8708], ["O", "4e", 0.3384, 0.7481, 0.9931], ["O", "4e", 0.4921, 0.1942, 0.8513], ["O", "4e", 0.4919, 0.12, 0.1122]], "relaxed_in": "r²SCAN+U (U = 2.4 eV on Ni and 2.7 eV on Mo)", "starting_structure": "a calculated one from the Materials Project"}, "ground_state": {"method": "r²SCAN+U", "program": "dft", "energy_above_hull_meV_per_atom": 0, "magnetic_order": "ferrimagnetic", "kind_of_order_is_decided_in_this_method": false}, "notes_on_the_results": {"notes": ["Every transition is moved up by 0.96 eV, which makes the least direct gap 4.45 eV, as in HSE06. The band gap in HSE06 is 4.34 eV, and without a phonon or the flip of a spin nothing is absorbed between the two.", "The transition across r²SCAN+U's least direct gap, at Γ, is weak: its Kane energy 2|p|²/m is 0.04 eV, as a mean over polarisations. Several states lie at each end, and the Kane energy is summed over those at one end. The first transition at that point whose mean Kane energy is 1 eV or more lies 0.60 eV higher.", "Some polarisation reaches 1 per μm at 4.46 eV, and at 4.57 eV all of them do, a spread of 0.11 eV. The first polarisation lies along c and the last at 16° from c, 15° apart. In between, the strongest absorption falls back to 1.5 per μm, at 4.52 eV.", "Up to 11 eV, the mean ε₂, smoothed by 0.1 eV, has peaks of 4.9 at 6.0 eV and 4.3 at 8.2 eV.", "The remaining notes are on the crystal's structure and ground state.", "The magnetic order is undecided, since the lowest states are too close to rank with confidence. Its opposed Ni moments are equal, as in an antiferromagnet, and it counts as ferrimagnetic only because no symmetry relates their sites."]}, "run_times": {"this_property": ["HSE06 single point with band energies (76 atoms, 4 k-points, bands at 2 k-points, spin-polarised): 4.6 min on 32 vCPUs (Intel Xeon).", "r²SCAN+U single point with independent-particle optics (76 atoms, 40 k-points, 20-point k-mesh for the optics, 677 bands, k·p interpolation between the k-points, spin-polarised): 8.8 min on 16 vCPUs (Intel Xeon).", "r²SCAN+U single point with independent-particle optics (76 atoms, 40 k-points, 1 k-point for the optics, 222 empty bands, spin-polarised): 16 min on 16 vCPUs (Intel Xeon).", "Together these used 8.9 vCPU-hours."]}}